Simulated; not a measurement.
{"formula": "RbK4Br5", "space_group": "I4/mmm", "property": "spin–orbit splittings at the band edges", "method": {"name": "r²SCAN with spin–orbit coupling", "program": "dft", "known_error": "In our tests on 11 semiconductors with no atom heavier than tellurium, r²SCAN's split-off energies were typically 5% under the measured ones (in Carrier and Wei, arXiv:cond-mat/0403409), while its gaps are usually too narrow, and its spin splittings have had only one test against measurement (Sakano et al., arXiv:1205.3005)."}, "notes": ["The bands, and so the gap, were made self-consistent with spin–orbit coupling, with no atom moved.", "The crystal has an inversion, which with time reversal keeps every level twofold, so no band's spins are split.", "The remaining notes are on the crystal's structure and ground state.", "The gap of a halide in r²SCAN+rVV10 is typically 25 to 35% too narrow, by our tests."], "caution": "Some of these results are doubtful; see the notes after them.", "values": {"r²SCAN_gap_without_the_coupling_eV": 5.1, "r²SCAN_gap_with_the_coupling_eV": 4.94, "valence_top_at": "Γ", "conduction_bottom_at": "Γ", "valence_spin_splitting_meV": 0, "valence_spin_splitting_coefficient_α_eV_Å": 0, "conduction_spin_splitting_meV": 0, "conduction_spin_splitting_coefficient_α_eV_Å": 0}, "structure": {"cell": {"a": 4.676, "c": 33.008}, "sites": [["Rb", "2a", 0, 0, 0], ["K", "4e", 0, 0, 0.2009], ["K", "4e", 0, 0, 0.3989], ["Br", "2b", 0, 0, 0.5], ["Br", "4e", 0, 0, 0.1024], ["Br", "4e", 0, 0, 0.2998]], "relaxed_in": "r²SCAN+rVV10", "starting_structure": "a calculated one from the Alexandria database"}, "ground_state": {"method": "r²SCAN+rVV10", "program": "dft", "energy_above_hull_meV_per_atom": 5, "magnetic_order": "none"}, "notes_on_the_results": {"notes": ["Without the coupling, the valence edge at Γ has three levels within 2.5 meV. With it, the second pair of levels there lies 2.4 meV lower than the first, and the third 100 meV lower. The closest fit to one threefold level has a split-off energy of 99 meV. That doesn't count as a value, since without the coupling another level lies only 99 meV beyond them, and may be among those pairs.", "Without the coupling, the conduction edge isn't a threefold level that lies clear of the other bands, so it gets no split-off energy."]}, "run_times": {"this_property": ["r²SCAN single point, 2 runs (10 atoms): 6 s (25 k-points) and 8 s (128 k-points) on 4 vCPUs (Intel Xeon).", "r²SCAN single point with band energies, 2 runs (10 atoms, 25 k-points): 7 s (bands at 3 k-points) and 13 s (bands at 49 k-points) on 4 vCPUs (Intel Xeon).", "r²SCAN+SOC single point with band energies (10 atoms, 25 k-points, with a search for the band edges over many further k-points): 11 s on 16 vCPUs (Intel Xeon).", "Together these used 5.2 vCPU-minutes."]}}